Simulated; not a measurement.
{"formula": "GeSiS4", "space_group": "I-4", "property": "point defect", "of": {"defect": "interstitial H"}, "method": {"name": "r²SCAN supercell at one k-point, searched from several starting structures in PBEsol, corrected for its size, and set against HSE06's band edges", "program": "VASP 6.6.1, with our DFT code for the band edges and the permittivity, and pydefect 0.10.1 for the correction", "known_error": "This sort of defect wasn't checked systematically, but donors' levels deeper than 0.1 eV were 0.4 eV from measured ones on average, and anion vacancies' 0.6 eV; formation energies were 0.5 eV off for Schottky and Frenkel pairs, nearly all in halides, and a like calculation of neutral oxygen vacancies was 0.8 eV off."}, "notes": ["Charges from +1 to −1 were calculated, in a supercell of 48 atoms whose images lie 11.2 Å apart. There, at one mean-value k-point, away from Γ, VASP relaxed ten defect structures with PBEsol, and then, with r²SCAN, the best at each charge that the defect held. A relaxation stops, often at its first step in the second functional, once it is predicted to gain under 4 meV more in the first or 8 meV in the second, and that gain is counted. One that runs out of steps may have up to 50 meV left. The size correction (after Kumagai and Oba) uses a static permittivity of 7.2 to 8.6 by axis.", "Only its likeliest places were calculated, so a lower one may have been missed. Only the nearest neighbours are listed, so longer bonds may be left out. HSE06 often makes so wide a gap too narrow, by a few tenths of an eV or, in the widest, by over 2 eV, so levels may lie further from one edge or both than is given, and one just inside the true gap may be missed. The edges' error also passes into the formation energies of charged states, and of those with a shallow or localised carrier.", "The remaining notes are on the crystal's structure and ground state.", "The gap in r²SCAN is typically 20 to 30% too narrow, by our tests."], "caution": "Some of these results are doubtful; see the notes after them.", "structure": {"cell": {"a": 5.616, "c": 8.853}, "sites": [["Ge", "2a", 0, 0, 0], ["Si", "2c", 0, 0.5, 0.25], ["S", "8g", 0.223, 0.2591, 0.1288]], "relaxed_in": "r²SCAN", "starting_structure": "a calculated one from the Alexandria database"}, "values": {"host_band_gap_eV": 3.58, "stable_charges": [1, -1], "further_charges_may_be_stable": true, "transition_levels": [{"charges": "+1/-1", "above_valence_band_eV": 2.4, "below_conduction_band_eV": 1.17}], "formation_energy_with_fermi_level_at_valence_band_top_eV": {"+1": -0.5, "-1": 4.31}, "formation_energy_with_fermi_level_in_mid_gap_eV": 1.29, "growth_for_these_energies": {"favours_the_defect": "most", "chemical_potentials_from_elements_at_0_K_eV": {"H": -0.71}, "in_equilibrium_with": ["H₂ gas at 1000 K and 1 bar"]}}, "ground_state": {"method": "r²SCAN", "program": "our DFT code", "energy_above_hull_meV_per_atom": 9, "magnetic_order": "none"}, "notes_on_the_results": {"notes": ["Aligned by the mean electrostatic potential, HSE06's valence-band top lies 0.46 eV below r²SCAN's, and its conduction-band bottom 0.30 eV above r²SCAN's, whose gap is 2.82 eV with the supercell's settings. Unless it is said below, a deep level stays put while those edges move, so its depth changes by that edge's shift.", "The level (+1/−1) takes more than one electron at once, but there the charge 0 lies 0.02 eV higher with its electron self-trapped (and its self-interaction taken out), so near that a negative U isn't shown.", "At a charge of +1, it has 1 S at 1.38 Å. At a charge of −1, it has 1 S at 1.35 Å.", "The following capture's numbers are only for information, and aren't settled, since one of its two states is never stable. At a charge of 0 the defect can capture a hole from the valence-band top, which frees 2.42 eV. The atoms then move, by 4.3 amu^½ Å in mass-weighted distance, and give 0.82 eV to phonons, so the emission peaks at 1.60 eV. Of that relaxation, 0.09 eV is the correction for the cell's size, mostly for the ions' polarisation beyond it. The motion and its forces are only those within the cell. By the forces that set off that motion, the phonons' mean energy is 34 meV, and so the Huang–Rhys factor is 24. That makes the band 0.39 eV wide at half its height in the cold, and 0.52 eV at 300 K. The two states' parabolas cross 0.78 eV up, which is the classical barrier to capture without light. Any error in HSE06's gap passes into these energies. This capture is at the level (+1/0), 2.42 eV above the valence-band top and 1.16 eV below the conduction-band bottom. That isn't among the levels above, since the state at a charge of 0 misses being stable by 0.02 eV where it comes nearest. In that state the electron traps itself. 34% of its orbital is on one Ge, with 53% in all on four S nearby. The Ge's 4 bonds to S, of 2.21 to 2.38 Å, lengthen by between 0.09 and 0.33 Å.", "H is bonded at −1 as it is at +1, so it isn't a hydride there, and the two electrons are on the host.", "With the Fermi level at the valence-band top, the formation energy is 1.92 eV at a charge of 0. By these runs that charge is never stable.", "H₂ is taken as no richer than at 1000 K and 1 bar, and all else is at 0 K. Steam and hydrogen's other gaseous compounds are counted only as solids at 0 K, so in a crystal that hydrogen reduces easily the true formation energy is higher. With the Fermi level less than 0.50 eV above the valence-band top its energy is below zero, so it would form until it had pushed the Fermi level back."]}, "run_times": {"this_property": ["Our DFT code, r²SCAN single point (6 atoms, 4×4×4 k-mesh): 13 s on 4 vCPUs (AMD EPYC 7571).", "Our DFT code, HSE06 single point with band energies (6 atoms, 4×4×4 k-mesh, bands at 2 k-points): 17 s on 16 vCPUs (AMD EPYC).", "Our DFT code, r²SCAN single point with band energies (6 atoms, 5×5×5 k-mesh, bands at 4 k-points): 7 s on 4 vCPUs (AMD EPYC).", "Our DFT code, r²SCAN DFPT Γ-point phonons, permittivity and Born charges with their ground state (6 atoms, 4×4×4 k-mesh, further k-points of its own for the field's response): 29 s on 4 vCPUs (Intel Xeon Platinum 8488C).", "pydefect, finite-size charge corrections, 15 runs: 1 to 2 s each on 4 vCPUs, summing to 28 s.", "Its runs, timed or not, include those on the perfect crystal, and any on an element, but not those behind its hull of competing phases."]}}